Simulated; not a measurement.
{"formula": "Nb2Te3O11", "space_group": "P2_12_12", "property": "effective masses", "method": {"name": "r²SCAN without spin–orbit coupling or phonons, as the bare bands' conductivity masses, averaged over each edge's carriers at 300 K", "program": "The DFT code and BoltzTraP2 26.3.1"}, "notes": ["A carrier's mass is the harmonic mean over directions.", "The distance to the next band is the least at one k-point, among the states within 0.1 eV of the edge.", "Spin–orbit coupling on its heavy atoms can change the masses markedly.", "Values are capped at 50 mₑ. A heavier mass is only rough, and the interpolation's noise can make it far too light.", "Coordinates of k are in the reciprocal axes of the conventional cell.", "The remaining notes are on the crystal's structure and ground state.", "In a wide-gap oxide of Ti, V, Nb, Ta, Mo or W, the gap in r²SCAN is typically 0 to 15% below the measured edge of absorption, by our tests."], "caution": "Some of these results are doubtful; see the notes after them.", "structure": {"cell": {"a": 7.8, "b": 15.764, "c": 4.028}, "sites": [["Nb", "4c", 0.1284, 0.3983, 0.2523], ["Te", "2a", 0, 0, 0.1372], ["Te", "4c", 0.1902, 0.2032, 0.8587], ["O", "2b", 0, 0.5, 0.1959], ["O", "4c", 0.0819, 0.6722, 0.2114], ["O", "4c", 0.1366, 0.1148, 0.1597], ["O", "4c", 0.1461, 0.9563, 0.8063], ["O", "4c", 0.1485, 0.3933, 0.697], ["O", "4c", 0.2486, 0.782, 0.8123]], "relaxed_in": "r²SCAN", "starting_structure": "a measured one from the Crystallography Open Database"}, "values": {"electron_mass_mₑ": 6.8, "electron_masses_by_direction_mₑ": {"along a": 2.7, "along b": 19, "along c": "over 50"}, "electron_density_of_states_mass_mₑ": 13, "effective_density_of_conduction_states_at_300_K_per_cm3": 1.2e+21, "conduction_bottom_at": "zone-boundary point k = (0.5, 0.5, 0.5)", "distance_to_the_next_conduction_band_eV": 0.0, "hole_mass_mₑ": 1.9, "hole_masses_by_direction_mₑ": {"along c": 0.68, "along a": 8.9, "along b": "over 50"}, "hole_density_of_states_mass_mₑ": 4.9, "effective_density_of_valence_states_at_300_K_per_cm3": 2.7e+20, "valence_top_at": "zone-boundary point k = (0.5, 0.5, 0.5)", "distance_to_the_next_valence_band_eV": 0.0}, "ground_state": {"method": "r²SCAN", "program": "dft", "energy_above_hull_meV_per_atom": 0, "magnetic_order": "none"}, "notes_on_the_results": {"notes": ["Electrons, whose edge lies at the zone-boundary point k = (0.5, 0.5, 0.5): 2.69 mₑ along a, 18.7 along b and 59 along c, with a harmonic mean of 6.78. Their density-of-states mass, with all bands and valleys, is 13.2 mₑ. Two bands meet at the edge.", "Holes, whose edge lies at the zone-boundary point k = (0.5, 0.5, 0.5): 0.68 mₑ along c, 8.95 along a and 140 along b, with a harmonic mean of 1.88. Their density-of-states mass, with all bands and valleys, is 4.86 mₑ. Two bands meet at the edge."], "on_the_method": {"known_error": "We have no test on bands as narrow as its electrons', whose masses depend strongly on the functional, and whose real carriers often hop as small polarons, while in our tests the holes' masses of nine semiconductors were 13% off HSE06's."}}, "run_times": {"this_property": ["r²SCAN single point with band energies, 5 runs (32 atoms, 16 k-points): from 20 s (bands at 32 k-points) to 1.9 min (bands at 320 k-points) on 16 vCPUs, summing to 7.0 min.", "r²SCAN single point with band energies (32 atoms, 16 k-points, bands at 1 k-point): 23 s on 4 vCPUs (AMD EPYC).", "BoltzTraP2, band interpolation and Boltzmann transport (32 atoms, 10 bands, 422 irreducible k-points): 5 s on 4 vCPUs (AMD EPYC).", "Together these used 1.9 vCPU-hours."]}}